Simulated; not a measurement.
{"formula": "K3AgH4", "space_group": "Imm2", "property": "band gap", "method": {"name": "HSE06, without phonons or spin–orbit coupling, but for the values that name the coupling", "program": "dft", "known_error": "In our tests on 80 compounds of Cu or Ag, HSE06 missed the measured gap by 0.35 eV on average, and was usually too narrow."}, "notes": ["Coordinates of k are in the reciprocal axes of the conventional cell."], "values": {"band_gap_eV": 3.03, "gap_type": "indirect", "valence_top_at": "Γ", "conduction_bottom_at": "zone-boundary point k = (0.5, 0, 0.5)", "least_direct_gap_eV": 3.07, "least_direct_gap_at": "zone-boundary point k = (0.5, 0, 0.5)", "band_gap_with_spin_orbit_eV": 3.03}, "structure": {"cell": {"a": 5.991, "b": 8.443, "c": 6.169}, "sites": [["K", "2a", 0, 0, 0], ["K", "4d", 0, 0.2408, 0.4645], ["Ag", "2b", 0, 0.5, 0.0037], ["H", "4c", 0.2632, 0, 0.6889], ["H", "4d", 0, 0.312, 0.8752]], "relaxed_in": "r²SCAN", "starting_structure": "a calculated one from the Alexandria database"}, "ground_state": {"method": "r²SCAN", "program": "dft", "energy_above_hull_meV_per_atom": 76, "band_gap_eV": 2.56, "magnetic_order": "none"}, "notes_on_the_results": {"notes": ["Spin–orbit coupling doesn't change the gap in r²SCAN on this structure, and so is taken not to change HSE06's."]}, "run_times": {"this_property": ["HSE06 single point with band energies (8 atoms, 4×4×4 k-mesh, bands at 2 k-points): 14 s on 16 vCPUs (Intel Xeon).", "r²SCAN+SOC single point with band energies (8 atoms, 4×4×4 k-mesh, with a search for the band edges over many further k-points): 12 s on 16 vCPUs (Intel Xeon).", "Together these used 6.9 vCPU-minutes.", "Of these, the runs added for a study of the band edges with spin–orbit coupling (methods run: r²SCAN+SOC) used 3.2 vCPU-minutes.", "A calculation may also rest on runs that weren't added for it."]}}